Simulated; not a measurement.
{"formula": "FePdSbO6", "space_group": "P-31c", "property": "phonon spectrum", "method": {"name": "harmonic phonons by finite displacements in r²SCAN+U", "program": "The DFT code for the forces and phonopy 4.13 for the interpolation, with our own scripts for the force constants and sums", "known_error": "In our tests of r²SCAN on magnetic insulators, mostly with a U, the highest optical frequency at Γ, without any longitudinal shift, was typically 1% from the measured one and at worst 35% (17 crystals), and the entropy, which lacks the spins' part, up to 22% too low (4)."}, "notes": ["The force constants are from frozen waves at 4 distinct wavevectors, on a superlattice that is at least 10 Å across.", "The LO–TO splitting is from Born charges and ε∞ found by perturbation theory with PBEsol+U, on the crystal as relaxed in PBEsol+U, with a U of 3.5 eV on Fe, so the longitudinal modes and the highest frequency are less sure than the rest.", "The sums over the modes are given whether or not the crystal survives to each temperature, and leave out anharmonicity, thermal expansion and the spins' part.", "An instability between the calculated wavevectors could be missed, as could a weak one to a uniform strain.", "The Debye temperature is that of a Debye spectrum with the same mean frequency, and can lie far from the usual one, which rests on the sound waves.", "The dispersion's lines are in the reciprocal axes of the conventional cell, and run from Γ up to the wave that doubles the primitive cell. A point with * is interpolated, which is least sure for the lowest branches, and can make a real mode imaginary. At ζ = 0 the longitudinal modes have their shift for that direction.", "The values leave out spin–orbit coupling.", "The remaining notes are on the crystal's structure and ground state.", "In our tests on oxides, the gap in r²SCAN with a U missed measured ones by 0.5 eV on average, and was about as often too wide as too narrow.", "r²SCAN+U can choose the wrong magnetic order, or give one to a crystal that really has none."], "values": {"has_imaginary_modes": false, "highest_frequency_cm-1": 695, "optical_frequencies_at_gamma_cm-1": [116, 116, 153, 169, 173, 182, 182, 214, 224, 224, 236, 236, 259, 282, 282, 283, 300, 300, 325, 325, 340, 347, 347, 372, 388, 388, 421, 524, 524, 528, 528, 537, 541, 541, 547, 547, 557, 567, 569, 569, 574, 578, 578, 583, 619, 619, 643, 643, 665, 675, 693], "frequencies_at_zone_boundary_cm-1": {"A": [73, 73, 73, 73, 105, 105, 176, 176, 208, 208, 208, 208, 260, 260, 260, 260, 272, 272, 305, 305, 305, 305, 305, 305, 375, 375, 375, 375, 404, 404, 517, 517, 517, 517, 548, 548, 556, 556, 556, 556, 568, 568, 568, 568, 582, 582, 633, 633, 633, 633, 666, 666, 687, 687], "M": [98, 122, 125, 128, 141, 155, 160, 168, 188, 199, 201, 203, 223, 237, 241, 255, 260, 272, 273, 287, 289, 303, 315, 326, 335, 351, 369, 378, 403, 419, 511, 515, 518, 523, 526, 544, 548, 553, 558, 566, 583, 585, 588, 591, 594, 599, 602, 607, 621, 625, 658, 667, 681, 691], "L": [115, 115, 125, 125, 147, 147, 173, 173, 181, 181, 202, 202, 231, 231, 237, 237, 269, 269, 290, 290, 298, 298, 314, 314, 350, 350, 370, 370, 411, 411, 503, 503, 530, 530, 545, 545, 549, 549, 561, 561, 567, 567, 587, 587, 604, 604, 616, 616, 618, 618, 663, 663, 684, 684]}, "dispersion_cm-1": {"(ζ, 0, 0)": {"ζ = 0": [0, 0, 0, 116, 116, 153, 169, 173, 182, 182, 214, 224, 236, 237, 249, 259, 282, 282, 283, 300, 325, 325, 326, 340, 347, 350, 372, 388, 388, 421, 524, 524, 528, 537, 537, 541, 547, 547, 557, 567, 569, 569, 574, 574, 578, 583, 619, 619, 622, 643, 665, 667, 675, 693], "ζ = 1/4*": [69, 81, 118, 122, 135, 140, 165, 167, 189, 197, 206, 210, 214, 238, 246, 247, 270, 279, 283, 293, 302, 321, 330, 338, 342, 344, 362, 379, 408, 415, 517, 519, 526, 528, 536, 541, 547, 552, 552, 557, 566, 576, 577, 588, 595, 599, 610, 615, 625, 636, 659, 666, 685, 685], "ζ = 1/2": [98, 122, 125, 128, 141, 155, 160, 168, 188, 199, 201, 203, 223, 237, 241, 255, 260, 272, 273, 287, 289, 303, 315, 326, 335, 351, 369, 378, 403, 419, 511, 515, 518, 523, 526, 544, 548, 553, 558, 566, 583, 585, 588, 591, 594, 599, 602, 607, 621, 625, 658, 667, 681, 691]}, "(ζ, ζ, 0)": {"ζ = 0": [0, 0, 0, 116, 116, 153, 169, 173, 182, 182, 214, 224, 236, 237, 249, 259, 282, 282, 283, 300, 325, 325, 326, 340, 347, 350, 372, 388, 388, 421, 524, 524, 528, 537, 537, 541, 547, 547, 557, 567, 569, 569, 574, 574, 578, 583, 619, 619, 622, 643, 665, 667, 675, 693], "ζ = 1/3*": [126, 126, 131, 137, 144, 144, 162, 162, 187, 192, 204, 204, 223, 223, 245, 245, 256, 261, 300, 300, 300, 300, 301, 318, 352, 352, 367, 367, 398, 416, 514, 515, 515, 531, 531, 533, 554, 555, 555, 557, 573, 578, 578, 595, 595, 595, 608, 608, 630, 630, 663, 663, 685, 685], "ζ = 1/2": [98, 122, 125, 128, 141, 155, 160, 168, 188, 199, 201, 203, 223, 237, 241, 255, 260, 272, 273, 287, 289, 303, 315, 326, 335, 351, 369, 378, 403, 419, 511, 515, 518, 523, 526, 544, 548, 553, 558, 566, 583, 585, 588, 591, 594, 599, 602, 607, 621, 625, 658, 667, 681, 691]}, "(0, 0, ζ)": {"ζ = 0": [0, 0, 0, 116, 116, 153, 173, 182, 182, 182, 224, 224, 237, 237, 255, 259, 282, 282, 300, 300, 301, 325, 325, 340, 347, 347, 372, 388, 388, 421, 524, 524, 528, 528, 537, 541, 541, 547, 547, 566, 569, 569, 574, 578, 578, 583, 619, 619, 643, 643, 653, 665, 675, 693], "ζ = 1/4*": [38, 38, 56, 102, 102, 141, 171, 180, 192, 192, 220, 220, 243, 243, 262, 267, 277, 277, 300, 300, 301, 314, 314, 324, 359, 359, 385, 385, 386, 416, 517, 517, 525, 525, 540, 544, 544, 556, 556, 559, 567, 567, 575, 575, 578, 583, 623, 623, 640, 640, 660, 665, 678, 692], "ζ = 1/2": [73, 73, 73, 73, 105, 105, 176, 176, 208, 208, 208, 208, 260, 260, 260, 260, 272, 272, 305, 305, 305, 305, 305, 305, 375, 375, 375, 375, 404, 404, 517, 517, 517, 517, 548, 548, 556, 556, 556, 556, 568, 568, 568, 568, 582, 582, 633, 633, 633, 633, 666, 666, 687, 687]}}, "density_of_states": {"bin_width_cm-1": 40, "percent_of_modes": [0, 1, 5, 6, 7, 8, 7, 9, 5, 5, 3, 0, 4, 13, 11, 9, 5, 3]}, "mean_frequency_cm-1": 398, "mean_frequency_by_element_cm-1": {"Fe": 214, "Pd": 277, "Sb": 232, "O": 476}, "debye_temperature_of_the_mean_frequency_K": 763, "widest_gap_cm-1": 79, "branch_groups": [{"branches": 30, "range_cm-1": [0, 423], "kinetic_energy_percent": {"O": 46, "Fe": 20, "Sb": 18, "Pd": 16}}, {"branches": 20, "range_cm-1": [502, 643], "kinetic_energy_percent": {"O": 92}}, {"branches": 4, "range_cm-1": [653, 695], "kinetic_energy_percent": {"O": 94}}], "zero_point_energy_meV_per_atom": 74.0, "vibrational_free_energy_meV_per_atom": {"50 K": 74, "100 K": 73, "200 K": 66, "298 K": 53, "600 K": -22, "1000 K": -176}, "vibrational_entropy_J_per_K_mol_atoms": {"50 K": 0.6, "100 K": 3.1, "200 K": 9.8, "298 K": 16.1, "600 K": 30.7, "1000 K": 42.7}, "isochoric_heat_capacity_J_per_K_mol_atoms": {"50 K": 1.7, "100 K": 6.0, "200 K": 13.6, "298 K": 18.1, "600 K": 22.8, "1000 K": 24.1}, "isochoric_specific_heat_at_298_K_J_per_g_K": 0.429, "mean_on_site_force_constant_N_per_m": {"Fe": 166, "Pd": 645, "Sb": 542, "O": 236}, "rms_displacement_along_one_axis_at_298_K_Å": {"Fe": 0.065, "Pd": 0.049, "Sb": 0.053, "O": 0.069}, "rms_displacement_along_one_axis_at_0_K_Å": {"Fe": 0.04, "Pd": 0.028, "Sb": 0.029, "O": 0.052}, "rms_displacement_by_axis_at_298_K_Å": {"Fe": {"c": 0.065, "perpendicular to c": 0.065}, "Pd": {"c": 0.055, "perpendicular to c": 0.047}, "Sb": {"c": 0.061, "perpendicular to c": 0.049}, "O": {"c": 0.072, "perpendicular to c": 0.068}}}, "structure": {"cell": {"a": 5.09, "c": 8.726}, "sites": [["Fe", "2b", 0, 0, 0], ["Pd", "2c", "1/3", "2/3", 0.25], ["Sb", "2d", "2/3", "1/3", 0.25], ["O", "12i", 0.001, 0.3402, 0.6275]], "relaxed_in": "r²SCAN+U (U = 2.5 eV on Fe)", "starting_structure": "a calculated one from the Alexandria database"}, "ground_state": {"method": "r²SCAN+U", "program": "dft", "energy_above_hull_meV_per_atom": 60, "magnetic_order": "antiferromagnetic"}, "notes_on_the_results": {"notes": ["The optical frequencies at Γ are without the shift of the longitudinal modes, which takes none above the highest.", "The zone's boundary is listed only where a wave doubles the cell. The softest mode there has 34% of its kinetic energy on Sb, 29% on Pd, 24% on O and 13% on Fe, and moves the atoms mostly perpendicular to c.", "The forces are those of its calculated antiferromagnetic order at 0 K."]}, "run_times": {"this_property": ["r²SCAN+U single point, 48 runs (spin-polarised): from 15 s (18 atoms, 144 k-points) to 73 s (36 atoms, 72 k-points) on 16 vCPUs (AMD EPYC), summing to 42 min.", "PBEsol+U single point (18 atoms, 48 k-points, spin-polarised): 10 s on 4 vCPUs (AMD EPYC).", "PBEsol+U single point (18 atoms, 320 k-points, spin-polarised): 18 s on 16 vCPUs (AMD EPYC).", "PBEsol+U relaxation (18 atoms, 48 k-points, spin-polarised, 5 steps): 8 s on 16 vCPUs (AMD EPYC).", "PBEsol+U single point with band energies, 3 runs (18 atoms, 320 k-points, spin-polarised): from 9 s (bands at 21 k-points) to 16 s (bands at 53 k-points) on 16 vCPUs (AMD EPYC), summing to 41 s.", "PBEsol+U DFPT permittivity and Born charges with their ground state (18 atoms, 144 k-points, further k-points of its own for the field's response, spin-polarised): 47 s on 16 vCPUs (AMD EPYC).", "phonopy, phonon spectrum and thermal properties from given force constants (18 atoms): 6 s on 4 vCPUs (AMD EPYC).", "phonopy, phonon density of states from given force constants (18 atoms): 3 s on 4 vCPUs (AMD EPYC).", "phonopy, phonon dispersion from given force constants (18 atoms): 2 s on 4 vCPUs (AMD EPYC).", "Together these used 12 vCPU-hours."]}}